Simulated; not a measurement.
{"formula": "AgZn2GaSe4", "space_group": "Pm", "property": "Seebeck coefficient against doping and temperature", "of": {"carriers": "electrons"}, "method": {"name": "Boltzmann equation at a constant relaxation time, on r²SCAN's bands with spin–orbit coupling", "program": "The DFT code and BoltzTraP2 26.3.1", "known_error": "In our tests on six undoped semimetals at 300 K, it had the wrong sign in four, and missed the measured coefficients by 9 to 177 μV/K. In later tests with the DFT code on ScAs and WSi₂, whose bands overlap by over 1 eV, it had the right signs, and missed their small coefficients by up to 7 μV/K. In our tests on 18 doped crystals with gaps under 1 eV in r²SCAN, it missed 76 measured coefficients by 24 μV/K in the median, and nine in ten by under 100."}, "notes": ["BoltzTraP2 interpolated the bands from 310 k-points that symmetry leaves distinct, and misses further points near the edges by about 1 meV.", "The undoped values hang on the gap, and the coefficient above all on the assumption that electrons and holes have the same relaxation time.", "Each mass is that of one parabolic band with as many electrons and the same conductivity or Seebeck coefficient. Those are of the electrons alone, and count the undoped crystal's own among them.", "The values without an axis are for grains of all orientations side by side. In so low a symmetry the axes are the conductivity's principal ones, which are found anew at each doping and temperature.", "While one sign of carrier conducts, the coefficient depends on how the relaxation time changes with energy, and not on its length. The second set of values has scattering in proportion to the density of states, which in doped crystals missed measurements by more, nearly always falling short, and sometimes had the wrong sign.", "Doping only moves the Fermi level in the static crystal's bands, which is crude at 10²¹ per cm³. Phonon drag and polarons are left out, and whether the crystal can be so doped or so heated isn't calculated.", "The remaining notes are on the crystal's structure and ground state.", "r²SCAN puts Cu's and Ag's filled d levels too high, so such a compound's gap is typically 0.6 to 1.1 eV too narrow, and can close."], "caution": "Some of these results are doubtful; see the notes after them.", "structure": {"cell": {"a": 6.748, "b": 4, "c": 7.11, "beta": 89.78}, "sites": [["Ag", "1a", 0, 0, 0], ["Zn", "1a", 0.4991, 0, 0.3402], ["Zn", "1b", 0.0354, 0.5, 0.4972], ["Ga", "1b", 0.4967, 0.5, 0.8173], ["Se", "1a", 0.1427, 0, 0.3367], ["Se", "1a", 0.6165, 0, 0.9944], ["Se", "1b", 0.1497, 0.5, 0.8144], ["Se", "1b", 0.6512, 0.5, 0.4992]], "relaxed_in": "r²SCAN", "starting_structure": "a calculated one from the Materials Project"}, "values": {"net_doping_per_cm3": [1e+18, 1e+19, 1e+20, 1e+21], "seebeck_coefficient_microvolt_per_K": {"300 K": [-84, -74, -27, null], "600 K": [-66, -98, -55, null], "900 K": [-66, -85, -84, null]}, "seebeck_coefficient_with_scattering_by_density_of_states_microvolt_per_K": {"300 K": [-87, -28, -1, null], "600 K": [-78, -57, -3, null], "900 K": [-72, -63, -10, null]}, "seebeck_coefficient_by_axis_microvolt_per_K": {"best conducting": {"300 K": [-39, -67, -29, null], "600 K": [-8, -70, -61, null], "900 K": [-13, -46, -92, null]}, "second": {"300 K": [-134, -81, -29, null], "600 K": [-123, -123, -60, null], "900 K": [-121, -126, -90, null]}, "third": {"300 K": [-134, -79, -18, null], "600 K": [-118, -115, -36, null], "900 K": [-106, -108, -54, null]}}, "conductivity_over_relaxation_time_1e18_per_ohm_m_s": {"300 K": [0.56, 1.9, 11, null], "600 K": [1.6, 2.2, 11, null], "900 K": [3.2, 3.5, 11, null]}, "conductivity_over_relaxation_time_by_axis_1e18_per_ohm_m_s": {"best conducting": {"300 K": [0.88, 2.4, 14, null], "600 K": [2.4, 3.0, 14, null], "900 K": [4.5, 4.8, 14, null]}, "second": {"300 K": [0.45, 1.8, 12, null], "600 K": [1.4, 2.2, 12, null], "900 K": [2.9, 3.4, 12, null]}, "third": {"300 K": [0.34, 1.4, 7.2, null], "600 K": [1.1, 1.6, 6.8, null], "900 K": [2.0, 2.3, 6.3, null]}}, "undoped_seebeck_coefficient_microvolt_per_K": {"300 K": -56, "600 K": -59, "900 K": -64}, "undoped_seebeck_coefficient_with_scattering_by_density_of_states_microvolt_per_K": {"300 K": -101, "600 K": -81, "900 K": -73}, "undoped_seebeck_coefficient_by_axis_microvolt_per_K": {"best conducting": {"300 K": 2, "600 K": 1, "900 K": -9}, "second": {"300 K": -130, "600 K": -122, "900 K": -120}, "third": {"300 K": -129, "600 K": -116, "900 K": -106}}, "undoped_conductivity_over_relaxation_time_1e18_per_ohm_m_s": {"300 K": 0.48, "600 K": 1.6, "900 K": 3.1}, "undoped_conductivity_over_relaxation_time_by_axis_1e18_per_ohm_m_s": {"best conducting": {"300 K": 0.81, "600 K": 2.4, "900 K": 4.5}, "second": {"300 K": 0.37, "600 K": 1.4, "900 K": 2.9}, "third": {"300 K": 0.28, "600 K": 1.0, "900 K": 2.0}}, "undoped_carriers_of_each_sign_per_cm3": {"300 K": 1.6e+18, "600 K": 7.3e+18, "900 K": 1.8e+19}, "fermi_level_above_the_conduction_band_bottom_eV": {"300 K": [0.04, 0.14, 0.44, null], "600 K": [0.09, 0.13, 0.43, null], "900 K": [0.14, 0.16, 0.41, null]}, "conductivity_mass_in_electron_masses": {"300 K": [0.12, 0.15, 0.25, null], "600 K": [0.16, 0.17, 0.26, null], "900 K": [0.19, 0.2, 0.27, null]}, "seebeck_mass_in_electron_masses": {"300 K": [0.098, 0.12, 0.19, null], "600 K": [0.13, 0.13, 0.2, null], "900 K": [0.15, 0.16, 0.21, null]}, "highest_power_factor_over_relaxation_time_1e10_W_per_m_K2_s": {"300 K": 1.0, "600 K": 3.6, "900 K": 8.2}, "doping_at_that_power_factor_per_cm3": {"300 K": 1e+19, "600 K": 1e+20, "900 K": 2e+20}, "seebeck_coefficient_at_that_power_factor_microvolt_per_K": {"300 K": -74, "600 K": -51, "900 K": -74}, "with_a_coefficient_of_at_least_100_microvolt_per_K": {"highest_power_factor_over_relaxation_time_1e10_W_per_m_K2_s": {"300 K": 0.79, "900 K": 5.9}, "doping_at_that_power_factor_per_cm3": {"300 K": 3e+18, "900 K": 4e+19}, "seebeck_coefficient_at_that_power_factor_microvolt_per_K": {"300 K": -100, "900 K": -100}}, "gap_of_these_bands_eV": 0.03}, "ground_state": {"method": "r²SCAN", "program": "dft", "energy_above_hull_meV_per_atom": 57, "magnetic_order": "none"}, "notes_on_the_results": {"notes": ["The undoped crystal's own electrons and holes change the coefficient by 10 μV/K or more up to 10¹⁸ per cm³ at 300 K, up to 10¹⁹ at 600 K and up to 10¹⁹ at 900 K, and the second set's often at heavier doping and lower temperature too. Those values hang on the gap, and on giving electrons and holes the same relaxation time. r²SCAN usually makes a gap too narrow. HSE06 gives these bands a gap of 0.53 eV.", "The bands have a gap of 0.03 eV, against a gap or overlap of under 0.05 eV without spin–orbit coupling. A narrow gap or an overlap can change much with the method, and these results with it.", "Within 0.3 eV of their bottom, the conduction bands have minima at Γ (one valley).", "If the real crystal has a gap, even HSE06 may leave it too narrow or closed, since the structure was relaxed without one, which can move the bonds that set it.", "A null Seebeck coefficient at one doping is where the Fermi level would lie over 0.5 eV beyond the gap, which wasn't calculated.", "The highest power factor is sought among the dopings of 10¹⁷ to 10²¹ per cm³ that give the coefficient the carriers' own sign, and leave the Fermi level within 0.5 eV of the gap. At 600 and 900 K it is still rising at one of those limits. At 300, 600 and 900 K its coefficient is under 100 μV/K in size, so the carriers' own conduction of heat would leave a poor thermoelectric.", "The remaining notes are on the crystal's structure and ground state.", "Another structure of this formula, one from the Materials Project in space group I-42m, lies 48 meV per atom below the crystal."]}, "run_times": {"this_property": ["r²SCAN+SOC single point with band energies, 4 runs (8 atoms, 252 k-points): from 46 s (bands at 53 k-points) to 58 s (bands at 117 k-points) on 16 vCPUs (AMD EPYC), summing to 3.5 min.", "BoltzTraP2, band interpolation and Boltzmann transport (8 atoms, 8 bands, 310 irreducible k-points): 17 s on 4 vCPUs (AMD EPYC).", "BoltzTraP2, band interpolation and search for valleys (8 atoms, 8 bands, 310 irreducible k-points): 16 s on 4 vCPUs (AMD EPYC).", "Together these used 58 vCPU-minutes."]}}